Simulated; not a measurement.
{"formula": "CuSCN", "space_group": "R3m", "property": "Raman spectrum", "method": {"name": "harmonic modes at Γ, from force constants, Born charges and Raman tensors by perturbation theory in r²SCAN, with Placzek's formula for a powder's areas at 532 nm and 300 K, off resonance", "program": "The DFT code, with our own scripts for the modes, their symmetries and their areas", "known_error": "In our tests on 40 insulators, half of 110 measured Raman lines were met within 1.4%, and nine in ten within 7%; the line of largest area was the one that is measured strongest in 8 of 10 crystals (whose spectra we took from memory), and no efficiency was set against a measured one."}, "notes": ["Strongest means of largest area. Widths aren't calculated, and a narrow line may stand taller.", "Only a few kinds of bond are examined in naming a mode's motion, so it may also stretch others.", "The remaining notes are on the crystal's structure and ground state.", "r²SCAN puts Cu's and Ag's filled d levels too high, so such a compound's gap is typically 0.6 to 1.1 eV too narrow, and can close."], "caution": "Some of these results are doubtful; see the notes after them.", "structure": {"cell": {"a": 3.788, "c": 16.377}, "sites": [["Cu", "3a", 0, 0, 0], ["C", "3a", 0, 0, 0.1862], ["N", "3a", 0, 0, 0.115], ["S", "3a", 0, 0, 0.2876]], "relaxed_in": "r²SCAN", "starting_structure": "a calculated one from the Materials Project"}, "values": {"lines_allowed_by_symmetry": 6, "strongest_line_cm-1": 2198, "strongest_line_percent_of_area": 52, "strongest_line_efficiency_1e-9_per_cm_per_sr": 3300, "total_efficiency_1e-9_per_cm_per_sr": 6400, "lines": [{"frequency_cm-1": 119, "symmetry": "E", "area_percent_of_strongest": 3, "kinetic_energy_and_motion": "N 50%, Cu 30%, C 20%"}, {"frequency_cm-1": 203, "symmetry": "E", "area_percent_of_strongest": 26, "kinetic_energy_and_motion": "S 68%, Cu 18%; turns SCN groups"}, {"frequency_cm-1": 275, "symmetry": "A1", "area_percent_of_strongest": 43, "kinetic_energy_and_motion": "Cu 47%, S 38%"}, {"frequency_cm-1": 426, "symmetry": "E", "area_percent_of_strongest": 10, "kinetic_energy_and_motion": "C 70%, N 24%; bends SCN groups"}, {"frequency_cm-1": 782, "symmetry": "A1", "area_percent_of_strongest": 10, "kinetic_energy_and_motion": "N 39%, S 35%, C 25%; stretches C–S"}, {"frequency_cm-1": 2198, "symmetry": "A1", "area_percent_of_strongest": 100, "kinetic_energy_and_motion": "C 58%, N 42%; stretches C–N"}], "optical_modes_by_where_symmetry_allows_them": {"Raman and infrared": "3A1 + 3E"}, "mean_electronic_permittivity": 4.6}, "ground_state": {"method": "r²SCAN", "program": "dft", "energy_above_hull_meV_per_atom": 286, "magnetic_order": "none"}, "notes_on_the_results": {"notes": ["In the vibration at 2198 cm⁻¹, with the largest move of an atom taken as 0.1 Å, the first-order changes of length include +0.18 Å for C–N (1.16 Å long), −0.10 Å for C–S (1.66 Å long) and −0.08 Å for Cu–N (1.88 Å long).", "With a least direct gap of only 2.81 eV in r²SCAN, the Raman strengths are rough, and in our test a gap of 1.2 eV gave ZnO the wrong strongest line. They grow fast as a gap narrows, so any error in the gap shows in them, and a laser of 2.33 eV that is near the real gap, or above it, gives other strengths, by resonance.", "Polar modes are given at their transverse frequencies, with only the Raman area that is scattered within about 15 cm⁻¹ of those. Their longitudinal and oblique waves scatter at other frequencies, up to 2207 cm⁻¹, and are left out of the lines, the total and the shares.", "A separate calculation of its harmonic spectrum, by frozen waves, found no imaginary mode at its own wavevectors."]}, "run_times": {"this_property": ["r²SCAN DFPT Γ-point phonons, permittivity and Born charges with their ground state (4 atoms, 196 k-points, further k-points of its own for the field's response): 38 s on 4 vCPUs (Intel Xeon Platinum 8259CL).", "r²SCAN DFPT Raman tensors and χ⁽²⁾ with their ground state (4 atoms, 6×6×6 k-mesh, 9×9×9 k-mesh for the density and further k-points of its own for the field's response): 38 s on 16 vCPUs (Intel Xeon).", "Together these used 13 vCPU-minutes."]}}